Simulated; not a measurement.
{"formula": "C14H15IO4S", "space_group": "P-1", "property": "spin–orbit splittings at the band edges", "method": {"name": "r²SCAN with spin–orbit coupling", "program": "dft", "known_error": "In our tests on 11 semiconductors with no atom heavier than tellurium, r²SCAN's split-off energies were typically 5% under the measured ones (in Carrier and Wei, arXiv:cond-mat/0403409), while its gaps are usually too narrow, and its spin splittings have had only one test against measurement (Sakano et al., arXiv:1205.3005)."}, "notes": ["The bands, and so the gap, were made self-consistent with spin–orbit coupling, with no atom moved.", "The crystal has an inversion, which with time reversal keeps every level twofold, so no band's spins are split.", "Coordinates of k are in the reciprocal axes of the conventional cell.", "The remaining notes are on the crystal's structure and ground state.", "In a crystal of molecules, the gap in r²SCAN+rVV10 was typically 35 to 45% narrower than by G₀W₀ in our tests."], "structure": {"cell": {"a": 8.66, "b": 9.637, "c": 9.864, "alpha": 73.52, "beta": 81.69, "gamma": 64.44}, "sites": [["C", "2i", 0.0175, 0.2129, 0.0932], ["C", "2i", 0.0181, 0.243, 0.52], ["C", "2i", 0.0317, 0.8777, 0.7874], ["C", "2i", 0.0487, 0.7462, 0.0408], ["C", "2i", 0.1543, 0.9282, 0.8057], ["C", "2i", 0.1691, 0.7987, 0.0593], ["C", "2i", 0.2179, 0.8888, 0.9405], ["C", "2i", 0.2399, 0.0212, 0.7158], ["C", "2i", 0.3437, 0.0332, 0.7992], ["C", "2i", 0.3518, 0.2988, 0.7494], ["C", "2i", 0.3687, 0.4422, 0.3834], ["C", "2i", 0.3746, 0.5334, 0.757], ["C", "2i", 0.4532, 0.1209, 0.7704], ["C", "2i", 0.4801, 0.4176, 0.2507], ["H", "2i", 0.0038, 0.6892, 0.59], ["H", "2i", 0.0077, 0.3202, 0.5862], ["H", "2i", 0.0246, 0.0892, 0.3143], ["H", "2i", 0.0044, 0.6762, 0.1304], ["H", "2i", 0.069, 0.8159, 0.445], ["H", "2i", 0.2209, 0.7713, 0.1619], ["H", "2i", 0.2588, 0.4142, 0.386], ["H", "2i", 0.2878, 0.5576, 0.8477], ["H", "2i", 0.3003, 0.5911, 0.6607], ["H", "2i", 0.3212, 0.5646, 0.3916], ["H", "2i", 0.444, 0.3647, 0.4767], ["H", "2i", 0.4048, 0.4844, 0.155], ["H", "2i", 0.4642, 0.7079, 0.7498], ["H", "2i", 0.4583, 0.9234, 0.1438], ["H", "2i", 0.4679, 0.8972, 0.3264], ["O", "2i", 0.205, 0.3733, 0.7119], ["O", "2i", 0.24, 0.9652, 0.471], ["O", "2i", 0.3314, 0.9541, 0.9367], ["O", "2i", 0.4513, 0.3627, 0.773], ["S", "2i", 0.2355, 0.0941, 0.5309], ["I", "2i", 0.1993, 0.2954, 0.1151]], "relaxed_in": "r²SCAN+rVV10", "starting_structure": "a measured one from the Crystallography Open Database"}, "values": {"r²SCAN_gap_without_the_coupling_eV": 3.6, "r²SCAN_gap_with_the_coupling_eV": 3.58, "valence_top_at": "zone-boundary point k = (0.5, 0, 0.5)", "conduction_bottom_at": "zone-boundary point k = (0, 0.5, 0)", "valence_spin_splitting_meV": 0, "valence_spin_splitting_coefficient_α_eV_Å": 0, "conduction_spin_splitting_meV": 0, "conduction_spin_splitting_coefficient_α_eV_Å": 0}, "ground_state": {"method": "r²SCAN+rVV10", "program": "dft", "energy_above_hull_meV_per_atom": 218, "magnetic_order": "none"}, "notes_on_the_results": {"notes": ["Without the coupling, neither edge is a threefold level that lies clear of the other bands, so no split-off energy is given.", "The remaining notes are on the crystal's structure and ground state.", "Its volume ends 7% smaller than in the measured structure from which it began. The calculation leaves out thermal and zero-point expansion."]}, "run_times": {"this_property": ["r²SCAN single point, 2 runs (70 atoms): 14 s (18 k-points) and 51 s (60 k-points) on 16 vCPUs (Intel Xeon).", "r²SCAN single point with band energies, 3 runs (70 atoms, 18 k-points): from 27 s (bands at 97 k-points) to 39 s (bands at 30 k-points) on 16 vCPUs, summing to 1.7 min.", "r²SCAN+SOC single point with band energies (70 atoms, 18 k-points, with a search for the band edges over many further k-points): 24 s on 16 vCPUs (AMD EPYC).", "Together these used 51 vCPU-minutes."]}}